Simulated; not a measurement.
{"formula": "LaMgPdSi2", "space_group": "I-4m2", "property": "Bader charges", "method": {"name": "r²SCAN, with Bader's analysis of the density", "program": "our DFT code", "known_error": "In our tests on over 100 crystals, our DFT code's and VASP's mean charges of an element differed by 0.01 e in the median, and by about 0.3 e at most, in perchlorates, where our DFT code's match a calculation with all the electrons."}, "notes": ["A Bader charge is not an oxidation state: in a salt it's usually smaller, and in an alloy it also counts how the atoms share the space.", "Our own script averages the atoms' charges, and gives any maximum of the density on a bond between two like atoms of a non-metal or metalloid to those atoms.", "Electrons between the atoms, as in an electride, count as an atom's unless the density has a maximum there."], "structure": {"cell": {"a": 4.223, "c": 10.841}, "sites": [["La", "2a", 0, 0, 0], ["Mg", "2c", 0, 0.5, 0.25], ["Pd", "2d", 0, 0.5, 0.75], ["Si", "4e", 0, 0, 0.3902]], "relaxed_in": "r²SCAN", "starting_structure": "a calculated one from the Open Quantum Materials Database"}, "values": {"mean_charges_e": {"La": 1.48, "Mg": 1.58, "Pd": -1.01, "Si": -1.02}, "mean_basin_volumes_Å3": {"La": 21.8, "Mg": 5.8, "Pd": 23.1, "Si": 22.9}}, "ground_state": {"method": "r²SCAN", "program": "our DFT code", "energy_above_hull_meV_per_atom": 0, "magnetic_order": "none"}, "run_times": {"this_property": ["Our DFT code, r²SCAN single point with Bader charges (5 atoms, 864 k-points): 15 s on 4 vCPUs (AMD EPYC)."]}}